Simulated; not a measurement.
{"formula": "K2SnCl4·H2O", "space_group": "Pnma", "property": "surface energy and band edges", "of": {"face": "(1 0 0)", "terminations": ["H, with HO at 0.98 Å and 2 K at 2.66 Å beneath it as cut", "2 Cl, with H at 0.24 Å, Sn at 0.53 Å, Sn at 0.82 Å and HO at 1.23 Å beneath it as cut"]}, "method": {"name": "r²SCAN on a slab", "program": "dft"}, "notes": ["The cut isn't flat, but goes round some atoms.", "The slab's two sides differ, so its energy and stress are their means, and any pair of numbers is in the order of the terminations.", "The slab is bare and stoichiometric. A learned potential (PET-OMat) chose its cut and starting positions, from which r²SCAN relaxed it, with its middle held.", "The values leave out spin–orbit coupling.", "The remaining notes are on the crystal's structure and ground state.", "The gap in r²SCAN is typically 20 to 30% too narrow, by our tests."], "caution": "Some of these results are doubtful; see the notes after them.", "structure": {"cell": {"a": 11.996, "b": 9.142, "c": 8.309}, "sites": [["K", "8d", 0.1856, 0.0189, 0.1411], ["Sn", "4c", 0.012, 0.25, 0.4923], ["O", "4c", 0.0434, 0.25, 0.0568], ["H", "4c", 0.0482, 0.25, 0.9405], ["H", "4c", 0.4639, 0.25, 0.4201], ["Cl", "4c", 0.27, 0.25, 0.4088], ["Cl", "4c", 0.3068, 0.25, 0.9024], ["Cl", "8d", 0.0564, 0.0544, 0.7062]], "relaxed_in": "r²SCAN", "starting_structure": "a measured one from the Crystallography Open Database", "slab": {"atoms": 40, "thickness_A": 12.0, "surface_cell": {"a": 8.31, "b": 9.14, "gamma": 90.0}}}, "values": {"mean_surface_energy_J_per_m2": null, "ionisation_energy_eV": null, "electron_affinity_eV": null}, "ground_state": {"method": "r²SCAN", "program": "dft", "energy_above_hull_meV_per_atom": 0, "magnetic_order": "none"}, "notes_on_the_results": {"notes": ["More than 3.5 Å below the face, neighbouring atoms move 0.5 Å against each other as the slab relaxes, so it may no longer be a piece of this crystal. So its figures are unreliable, and none is given as a value.", "The cut breaks 5.3 K–Cl (3.21 to 3.24 Å) and 2.6 Sn–Cl (2.61 to 3.17 Å) bonds per nm², besides 2.6 H–Cl (2.33 Å) contacts, for the two new faces together."], "on_the_method": {"known_error": "None applies, since it gives no value."}}, "run_times": {"this_property": ["The learned potential PET-OMat, first guess at the structure, which DFT may not use (40 atoms): 11 s on 4 vCPUs (Intel Xeon).", "The learned potential PET-OMat, screening and relaxations of candidate slabs, 4 runs: from 2.9 min (at most 128 atoms, 1 face) to 17 min (at most 128 atoms, 13 faces) on 16 vCPUs, summing to 31 min.", "r²SCAN relaxation in a fixed cell, 9 runs (4 k-points, cell with vacuum): from 31 s (40 atoms, 7 steps) to 1.7 min (120 atoms, 7 steps) on 16 vCPUs (AMD EPYC), summing to 11 min.", "r²SCAN single point, 14 runs: from 11 s (40 atoms, 3×3×3 k-mesh) to 72 s (120 atoms, 6 k-points, cell with vacuum) on 16 vCPUs, summing to 7.4 min.", "r²SCAN single point, 3 runs (40 atoms): from 29 s (18 k-points) to 35 s (4 k-points, cell with vacuum) on 4 vCPUs (AMD EPYC), summing to 95 s.", "r²SCAN single point with band energies, 4 runs (cell with vacuum): from 59 s (80 atoms, 9 k-points, bands at 14 k-points) to 2.5 min (120 atoms, 6 k-points, bands at 12 k-points) on 16 vCPUs (AMD EPYC), summing to 7.3 min.", "r²SCAN single point with band energies (40 atoms, 8 k-points, bands at 1 k-point): 21 s on 4 vCPUs (AMD EPYC).", "HSE06 single point with band energies (40 atoms, 8 k-points, bands at 4 k-points): 34 s on 32 vCPUs (AMD EPYC).", "HSE06 single point, 4 runs (cell with vacuum): from 56 s (40 atoms, 4 k-points) to 3.0 min (80 atoms, 4 k-points) on 16 vCPUs (AMD EPYC), summing to 8.0 min.", "Together these used 18 vCPU-hours.", "These runs were for 5 cuts of its faces together."]}}